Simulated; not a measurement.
{"formula": "Rb2Hg2PdCl8", "space_group": "C2/m", "property": "Bader charges", "method": {"name": "r²SCAN+rVV10, with Bader's analysis of the density", "program": "our DFT code", "known_error": "In our tests on over 100 crystals, our DFT code's and VASP's mean charges of an element differed by 0.01 e in the median, and by about 0.3 e at most, in perchlorates, where our DFT code's match a calculation with all the electrons."}, "notes": ["Sites are numbered by element in the order of the structure's list, and are given only where an element's atoms differ by 0.05 e or more.", "A Bader charge is not an oxidation state: in a salt it's usually smaller, and in an alloy it also counts how the atoms share the space.", "Our own script averages the atoms' charges, and gives any maximum of the density on a bond between two like atoms of a non-metal or metalloid to those atoms.", "The values leave out spin–orbit coupling.", "The remaining notes are on the crystal's structure and ground state.", "In our tests on compounds of Rh, Ir, Pd, Pt or Au with oxygen or a halogen, the gap in r²SCAN+rVV10 was typically 30 to 50% narrower than HSE06's, which may itself be too wide."], "values": {"mean_charges_e": {"Rb": 0.87, "Hg": 0.9, "Pd": 0.66, "Cl": -0.52}, "charges_of_unlike_sites_e": {"Cl1": -0.48, "Cl2": -0.5, "Cl3": -0.55}, "mean_basin_volumes_Å3": {"Rb": 26.4, "Hg": 22.3, "Pd": 18.6, "Cl": 29.1}}, "structure": {"cell": {"a": 11.426, "b": 6.698, "c": 9.665, "beta": 109.36}, "sites": [["Rb", "4i", 0.3969, 0, 0.172], ["Hg", "4i", 0.1335, 0, 0.4015], ["Pd", "2a", 0, 0, 0], ["Cl", "4i", 0.0844, 0, 0.6937], ["Cl", "4i", 0.3503, 0, 0.5051], ["Cl", "8j", 0.1341, 0.2412, 0.1361]], "relaxed_in": "r²SCAN+rVV10", "starting_structure": "a calculated one from the Materials Project"}, "ground_state": {"method": "r²SCAN+rVV10", "program": "our DFT code", "energy_above_hull_meV_per_atom": 0, "magnetic_order": "none"}, "run_times": {"this_property": ["Our DFT code, r²SCAN+rVV10 single point with Bader charges (13 atoms, 120 k-points): 15 s on 16 vCPUs (AMD EPYC)."]}}